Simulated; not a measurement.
{"formula": "LaAuPb", "space_group": "P6_3/mmc", "property": "Bader charges", "method": {"name": "r²SCAN, with Bader's analysis of the density", "program": "our DFT code", "known_error": "In our tests on over 100 crystals, our DFT code's and VASP's mean charges of an element differed by 0.01 e in the median, and by about 0.3 e at most, in perchlorates, where our DFT code's match a calculation with all the electrons."}, "notes": ["A Bader charge is not an oxidation state: in a salt it's usually smaller, and in an alloy it also counts how the atoms share the space.", "Our own script averages the atoms' charges, and gives any maximum of the density on a bond between two like atoms of a non-metal or metalloid to those atoms.", "Electrons between the atoms, as in an electride, count as an atom's unless the density has a maximum there.", "The values leave out spin–orbit coupling.", "The remaining notes are on the crystal's structure and ground state.", "A real form can lie above another if it is made at high pressure or temperature. DFT can also misrank two forms, as r²SCAN puts rutile above anatase, and hcp Co above bcc."], "structure": {"cell": {"a": 4.831, "c": 8.248}, "sites": [["La", "2a", 0, 0, 0], ["Au", "2c", "1/3", "2/3", 0.25], ["Pb", "2d", "1/3", "2/3", 0.75]], "relaxed_in": "r²SCAN", "starting_structure": "a calculated one from the Materials Project"}, "values": {"mean_charges_e": {"La": 1.6, "Au": -1.02, "Pb": -0.58}, "mean_basin_volumes_Å3": {"La": 24.0, "Au": 28.6, "Pb": 30.8}}, "ground_state": {"method": "r²SCAN", "program": "our DFT code", "energy_above_hull_meV_per_atom": 101, "magnetic_order": "none"}, "notes_on_the_results": {"notes": ["The remaining notes are on the crystal's structure and ground state.", "The crystal lies 101 meV per atom above another structure of this formula, one built by analogy with a form of GdAuPb, in space group F-43m."]}, "run_times": {"this_property": ["Our DFT code, r²SCAN single point with Bader charges (6 atoms, 600 k-points): 14 s on 4 vCPUs (AMD EPYC)."]}}